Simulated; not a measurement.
{"formula": "Ag2GaSbS4", "space_group": "Pmn2_1", "property": "relaxed structure and formation energy", "method": {"name": "r²SCAN", "program": "dft", "known_error": "On compounds other than oxides and halides in our tests, it missed measured formation enthalpies by 0.06 eV per atom and volumes by 1.6% on average. Its competing phases and elements may have used one too. Put on one zero, their energies agreed within 0.13 meV per atom in nine of ten, but about one magnetic run in fifty ended in another state."}, "notes": ["A learned potential took the relaxation's first steps, and DFT finished it. No distortion of lower symmetry was looked for, except any that an order of spins or orbitals brings, so the crystal may be unstable against one.", "The values with spin–orbit coupling rest on a further run, with no atom moved. All the others leave it out.", "The hull is built from a list of measured and predicted phases of these elements, in the same method. Most of those were relaxed by a learned potential and then loosely by DFT, which in a few left the potential's cell as it was.", "In our tests the cohesive energies of 22 transition metals missed by 0.4 eV per atom on average, and a compound carries its elements' errors in proportion.", "A label such as S1 counts that element's sites, in the structure's order.", "Our list of phases has no other structure of this formula, so none was compared.", "r²SCAN puts Cu's and Ag's filled d levels too high, so such a compound's gap is typically 0.6 to 1.1 eV too narrow, and can close."], "values": {"formation_energy_eV_per_atom": -0.387, "energy_above_hull_meV_per_atom": 62, "cohesive_energy_eV_per_atom": 3.25, "band_gap_eV": 1.47, "gap_is_direct": false, "least_direct_gap_eV": 1.65, "density_g_per_cm3": 4.8, "volume_Å3_per_atom": 23.16, "magnetic_order": "none", "formation_energy_with_spin_orbit_eV_per_atom": -0.383, "band_gap_with_spin_orbit_eV": 1.44, "least_direct_gap_with_spin_orbit_eV": 1.62, "dimensions_of_bonding": 3, "is_polar": true, "nearest_neighbours_Å": {"Ga–S": 2.25, "Sb–S": 2.48, "Ag–S": 2.54}, "neighbours": {"Ag": "4 S at 2.54 to 2.62 Å [AgS₄ tetrahedron, angles 97 to 121°]", "Ga": "4 S (2 at 2.25, 1 at 2.30 and 1 at 2.34 Å) [GaS₄ tetrahedron, angles 106 to 116°]", "Sb": "4 S (1 at 2.48, 1 at 2.51 and 2 at 2.69 Å) [SbS₄, with angles of 98, 99, 100 and 151°]", "S1": "1 Ga at 2.34 Å, 1 Sb at 2.48 Å and 2 Ag at 2.60 Å", "S2": "1 Ga at 2.30 Å, 1 Sb at 2.51 Å and 2 Ag at 2.59 Å", "S3": "1 Ga at 2.25 Å, 2 Ag at 2.54 and 2.62 Å and 1 Sb at 2.69 Å"}, "shortest_distances_of_other_pairs_Å": {"Ag–Sb": 3.77, "Ag–Ga": 3.81, "Ga–Sb": 3.85, "Ag–Ag": 3.99}, "lowest_mixture_of_other_formulas": [{"formula": "AgGaS2", "space_group": "I-42d", "share_of_atoms": 0.5, "formation_energy_eV_per_atom": -0.634, "structure_is_from": "the Materials Project"}, {"formula": "AgSbS2", "space_group": "C2/c", "share_of_atoms": 0.5, "formation_energy_eV_per_atom": -0.264, "structure_is_from": "the Materials Project"}], "energy_above_that_mixture_meV_per_atom": 62}, "structure": {"cell": {"a": 9.024, "b": 6.586, "c": 6.236}, "sites": [["Ag", "4b", 0.2443, 0.1884, 0], ["Ga", "2a", 0, 0.3508, 0.4972], ["Sb", "2a", 0, 0.7246, 0.9722], ["S", "2a", 0, 0.3596, 0.8721], ["S", "2a", 0, 0.6798, 0.3718], ["S", "4b", 0.2118, 0.1937, 0.4049]], "relaxed_in": "r²SCAN", "before_relaxation": {"source": "a calculated one from the Alexandria database", "space_group": "Pmn2_1", "cell": {"a": 9.056, "b": 6.681, "c": 6.301}, "sites": [["Ag", "4b", 0.246, 0.1858, 0], ["Ga", "2a", 0, 0.3479, 0.4955], ["Sb", "2a", 0, 0.7165, 0.9706], ["S", "2a", 0, 0.3527, 0.8707], ["S", "2a", 0, 0.6757, 0.3721], ["S", "4b", 0.2135, 0.1919, 0.4026]]}}, "notes_on_the_results": {"notes": ["Through its 4 S, Ag shares corners with 4 Ag (Ag–S–Ag 101 to 126°), 4 Ga and 4 Sb. Through its 4 S, Ga shares corners with 8 Ag and 4 Sb. Through its 4 S, Sb shares corners with 8 Ag and 4 Ga.", "The formation energy is relative to fcc Ag, α-Ga, rhombohedral Sb and orthorhombic S₈.", "No moments survive from a start with parallel spins.", "The band gap is indirect, from the zone-boundary point k = (0, 0.5, 0) to a point near k = (0, 0.48, 0.4). The least direct gap lies at a point near k = (0, 0.48, 0.4). Here k is in the reciprocal axes of the conventional cell."]}, "run_times": {"relaxation_and_ground_state": ["The learned potential PET-MAD, first guess at the structure, which DFT may not use (16 atoms): 12 s on 4 vCPUs (Intel Xeon).", "r²SCAN single point, 3 runs (16 atoms): from 15 s (24 k-points) to 31 s (96 k-points) on 4 vCPUs (AMD EPYC), summing to 74 s.", "r²SCAN relaxation (16 atoms, 24 k-points, 6 steps): 27 s on 4 vCPUs (AMD EPYC).", "r²SCAN single point with band energies (16 atoms, 24 k-points, bands at 66 k-points): 16 s on 16 vCPUs (AMD EPYC).", "r²SCAN single point with band energies, 2 runs (16 atoms, 24 k-points): 22 s (bands at 10 k-points) and 38 s (bands at 29 k-points) on 4 vCPUs (AMD EPYC).", "r²SCAN+SOC single point with band energies (16 atoms, 24 k-points, bands at 13 k-points): 27 s on 16 vCPUs (AMD EPYC).", "Together these used 23 vCPU-minutes."]}}